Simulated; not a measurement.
{"molecule": "WHCl3", "what": "How trichlorohydridotungsten ionises, takes up an electron and breaks into ions, in the gas", "formula": "HCl3W", "about": "Each species is calculated as one molecule in vacuum, in its lowest form found. Molecules are chosen to fill series, and some have never been made.", "series": ["The ions of MHCl3, in the gas", "The ions of WCl3X, in the gas", "The ions of WHₙCl3, in the gas", "The ions of WH₄₋ₙClₙ, in the gas", "The ions of WHClₙ, in the gas", "Ions by the loss of H from MHCl3, in the gas", "Ions by the loss of X from WCl3X, in the gas", "Ions by the loss of H from WH₄₋ₙClₙ, in the gas", "Ions by the loss of H from WHClₙ, in the gas", "Ions by the loss of Cl from MHCl3, in the gas", "Ions by the loss of Cl from WCl3X, in the gas", "Ions by the loss of Cl from WHₙCl3, in the gas", "Ions by the loss of Cl from WH₄₋ₙClₙ, in the gas", "Ions by the loss of Cl from WHClₙ, in the gas"], "method": {"program": "PySCF 2.15.1, with density fitting. Our own code converges most of its orbitals, by direct minimisation, moves the atoms, and does some of its sums in a faster order.", "structures": "Relaxed in ωB97X-D3(BJ) and def2-TZVP (def2-SVP on C and H past 12 atoms), with core potentials beyond Kr, and with diffuse s and p functions for an anion. Differences of its forces gave the harmonic vibrations. Hirshfeld's charges and spins rest on spherical, spin-restricted Hartree–Fock atoms in their ground configurations, with fractional fillings.", "search": "A neutral's shapes, conformers and spins were searched with the learned potential OrbMol-v2, and then with DFT. Each ion was relaxed in its likely spins, first in def2-SVP, from the neutral's structure, from forms that the potential proposed and, with up to 8 atoms, from stretched and bent ones. It's the lowest form that any start reached, even if its bonds changed. Other isomers weren't searched for, and may lie lower.", "energies": "Differences of single points on those structures, with all electrons and scalar relativity (X2C), in x2c-TZVPPall with diffuse s, p and d functions (on H, x2c-TZVPall with a diffuse s). Each electronic state is the lowest found in ωB97X-D3(BJ), and the other methods start from it. Open shells are unrestricted, and so is a singlet where that was found to lower it. The main method is ωB97M-V, whose VV10 term is added after convergence, and B2GP-PLYP is a double hybrid. Each species has the spin that is lowest in ωB97M-V, unless all three other functionals put another lower. PBE0, and r²SCAN more so, tend to spread a hole or an extra electron too widely, which makes such ions too stable. An anion counts only if it holds its electron, in ωB97M-V and at its own structure, since the energy of one that doesn't depends on the basis.", "CCSD(T)": "On BHandHLYP's determinant of the same state, in x2c-QZVPPall with diffuse s to f functions (on H, x2c-TZVPPall with diffuse s and p). The empty orbitals are cut to the natural ones with fillings over about 10⁻⁴, and MP2 adds the rest. The valence is correlated, with the outer core of groups 1 to 12 and the filled d shell of groups 13 and 14. It isn't extrapolated to a complete basis.", "shared_terms": "Every method's value includes the same spin–orbit shift, from two-component X2C with Boettger's screening, in a split-valence basis, with 30% exact and 70% non-collinear Slater exchange, whose spin part is scaled where a transition metal's spin would otherwise change. In tests that scaling itself lowered a state by up to 0.14 eV (2% of an ionisation energy), and which states had it isn't recorded. The shift can also miss much of a degenerate level's lowering, which matters most in small radicals of heavy metals. Adiabatic values and thresholds are for 0 K, with the same unscaled zero-point energies. Vertical ones have none. An affinity is positive where the anion lies below the neutral.", "neutrals_whose_search_was_refined_in_PBE0-D3(BJ)_in_dft": ["WHCl3", "WCl3"]}, "checks_against_measurements": ["On 24 measured vertical ionisation energies of transition metals' compounds (d⁰ and d¹⁰ halides and oxides, metallocenes and two carbonyls), ωB97M-V is off by a mean of 0.22 eV (2.3%), which passes the limit of 5% that was set beforehand, as do its trends. It had no case like this one, so this counts as unchecked.", "On 23 measured adiabatic ionisation energies of transition metals' compounds (small oxides, carbonyls, Cp compounds and three monofluorides), ωB97M-V is off by a mean of 0.22 eV (2.9%), which passes the limit of 5% that was set beforehand, as do its trends. It had no case like this one, so this counts as unchecked.", "On 36 measured adiabatic electron affinities of transition metals' compounds (mostly oxides and carbonyls, with only two halides), ωB97M-V is off by a mean of 0.20 eV (9.8%), which passes the limit of 12% that was set beforehand, as do its trends. It had no case like this one, so this counts as unchecked.", "On 14 measured vertical detachment energies (two thirds of them of metal halides' closed-shell anions), ωB97M-V is off by a mean of 0.13 eV (2.7%), but that is too few to judge. It gave no value for 1 more. Its mean signed error is -2.0%, and its largest is 0.22 eV. Its differences between related molecules are 17% off, and 5 of the 5 that are clearly not zero have the right sign. The other methods' mean errors are PBE0-D3(BJ) 11.1% on 14, r²SCAN-D4 15.0% on 14, B2GP-PLYP-D3(BJ) 5.4% on 14, CCSD(T) 1.2% on 14.", "On 16 measured thresholds of dissociative ionisation (of halomethanes, three hydrides and three carbonyls), ωB97M-V is off by a mean of 0.25 eV (2.1%), which passes the limit of 3% that was set beforehand, as do its trends. It had no case like this one, so this counts as unchecked.", "Vertical affinities and the other thresholds have no check of their own."], "check_of_the_search": "120 of these molecules, of up to 25 atoms, were drawn at random and calculated again from other starts, with twice the search. Of 63 main-group ones, 59 kept their ionisation energies and adiabatic affinity within 0.05 eV (about 0.5% of an ionisation energy), and in 1 a value changed by over 0.2 eV or only one search found the ion. Of 57 with a transition metal, 54 kept their ionisation energies and adiabatic affinity within 0.05 eV (about 0.5% of an ionisation energy), and in none a value changed by over 0.2 eV or only one search found the ion.", "check_in_a_second_code": "Psi4 1.11 repeated ωB97M-V's single points for 56 small molecules drawn at random, from its own first guess and with no search for the electronic state. Of 99 adiabatic ionisation energies and affinities, 88 agree within 0.02 eV (about 0.2% of an ionisation energy, or 1% of an affinity), and 9 differ by over 0.1 eV. In 8 of those Psi4's total energies are the higher, as they would be if it stopped in a higher state. The median difference is 0.3 meV. ", "doubts": ["Some of these results are doubtful; see the notes after them."], "ionisation": {"vertical_ionisation_energy": {"eV": {"ωB97M-V": 8.54, "PBE0-D3(BJ)": 8.44, "r²SCAN-D4": 8.28, "B2GP-PLYP-D3(BJ)": 8.3, "CCSD(T)": 8.4}, "agreement": "They agree on its sign, and span 0.26 eV (3% of ωB97M-V's).", "of_which_eV": {"spin–orbit": -0.08}}, "adiabatic_ionisation_energy": {"eV": {"ωB97M-V": 8.32, "PBE0-D3(BJ)": 8.21, "r²SCAN-D4": 8.09, "B2GP-PLYP-D3(BJ)": 8.11, "CCSD(T)": 8.23}, "agreement": "They agree on its sign, and span 0.23 eV (3% of ωB97M-V's).", "of_which_eV": {"zero-point": 0.02, "spin–orbit": -0.03}}, "the_ion's_relaxation_from_the_neutral's_structure_in_ωB97M-V_eV": -0.29, "the_orbital_that_is_emptied_in_ωB97M-V": {"percent_on": {"W 5d": 73, "Cl 3p": 24}, "rms_radius_Å": 1.6, "without_that_electron_it_is_a": "doublet"}}, "attachment": {"vertical_electron_affinity": {"eV": {"ωB97M-V": 1.43, "PBE0-D3(BJ)": 1.39, "r²SCAN-D4": 1.29, "B2GP-PLYP-D3(BJ)": 1.3, "CCSD(T)": 1.37}, "agreement": "They agree on its sign, and span 0.14 eV (10% of ωB97M-V's).", "of_which_eV": {"spin–orbit": 0.17}}, "adiabatic_electron_affinity": {"eV": {"ωB97M-V": 1.94, "PBE0-D3(BJ)": 1.82, "r²SCAN-D4": 1.73, "B2GP-PLYP-D3(BJ)": 1.78, "CCSD(T)": 1.9}, "agreement": "They agree on its sign, and span 0.21 eV (11% of ωB97M-V's).", "of_which_eV": {"zero-point": 0.04, "spin–orbit": 0.0}}, "anion's_vertical_detachment_energy": {"eV": {"ωB97M-V": 2.61, "PBE0-D3(BJ)": 2.53, "r²SCAN-D4": 2.39, "B2GP-PLYP-D3(BJ)": 2.46, "CCSD(T)": 2.55}, "agreement": "They agree on its sign, and span 0.22 eV (8% of ωB97M-V's).", "of_which_eV": {"spin–orbit": 0.0}}, "the_ion's_relaxation_from_the_neutral's_structure_in_ωB97M-V_eV": -0.64, "the_extra_electron's_orbital_in_the_relaxed_anion_in_ωB97M-V": {"percent_on": {"W 5d": 70, "Cl 3p": 22}, "rms_radius_Å": 1.7, "without_that_electron_it_is_a": "triplet"}}, "breaking": {"a_threshold_is": "The least energy that an electron has to bring, for two parts at rest in their lowest forms. An ion can appear later than that, since no barrier or rate of breaking is calculated, and attachment happens only at the molecule's resonances, which aren't calculated either. A negative threshold means that the step gives out energy. To break a bond into neutrals or an ion pair, an electron usually has to excite the molecule first, which can take several eV more than the energy given. Only the breaks that are listed were calculated, and another, such as one within a ligand or the loss of H2 or HX, may need less.", "breaks": [{"parts": [{"species": "WCl3", "name": "tungsten trichloride", "spins": {"WCl3": "quartet", "WCl3⁺": "triplet", "WCl3⁻": "quintet"}, "in_ωB97M-V_eV": {"adiabatic ionisation energy": 8.31, "adiabatic electron affinity": 1.84}}, {"species": "H", "name": "hydrogen atom", "spins": {"H": "doublet", "H⁺": "singlet", "H⁻": "singlet"}, "in_ωB97M-V_eV": {"adiabatic ionisation energy": 13.45, "adiabatic electron affinity": 0.76}}], "thresholds": [{"bond dissociation energy at 0 K": "WHCl3 → WCl3 + H", "eV": {"ωB97M-V": 2.82, "PBE0-D3(BJ)": 2.73, "r²SCAN-D4": 2.87, "B2GP-PLYP-D3(BJ)": 2.8, "CCSD(T)": 2.8}, "agreement": "They agree on its sign, and span 0.14 eV (5% of ωB97M-V's).", "of_which_eV": {"zero-point": -0.19, "spin–orbit": 0.01}}, {"dissociative ionisation": "e⁻ + WHCl3 → WCl3⁺ + H + 2 e⁻", "eV": {"ωB97M-V": 11.13, "PBE0-D3(BJ)": 10.95, "r²SCAN-D4": 10.94, "B2GP-PLYP-D3(BJ)": 10.93, "CCSD(T)": 11.05}, "agreement": "They agree on its sign, and span 0.20 eV (2% of ωB97M-V's).", "of_which_eV": {"zero-point": -0.18, "spin–orbit": -0.09}, "dissociation_energy_of_WHCl3⁺_into_these_in_ωB97M-V_eV": 2.81}, {"dissociative ionisation": "e⁻ + WHCl3 → WCl3 + H⁺ + 2 e⁻", "eV": {"ωB97M-V": 16.27, "PBE0-D3(BJ)": 16.36, "r²SCAN-D4": 16.48, "B2GP-PLYP-D3(BJ)": 16.38, "CCSD(T)": 16.4}, "agreement": "They agree on its sign, and span 0.21 eV (1% of ωB97M-V's).", "of_which_eV": {"zero-point": -0.19, "spin–orbit": 0.01}, "dissociation_energy_of_WHCl3⁺_into_these_in_ωB97M-V_eV": 7.95}, {"dissociative attachment": "e⁻ + WHCl3 → WCl3⁻ + H", "eV": {"ωB97M-V": 0.98, "PBE0-D3(BJ)": 0.94, "r²SCAN-D4": 1.14, "B2GP-PLYP-D3(BJ)": 1.06, "CCSD(T)": 0.94}, "agreement": "They agree on its sign, and span 0.20 eV (20% of ωB97M-V's).", "of_which_eV": {"zero-point": -0.21, "spin–orbit": 0.01}, "dissociation_energy_of_WHCl3⁻_into_these_in_ωB97M-V_eV": 2.91}, {"dissociative attachment": "e⁻ + WHCl3 → WCl3 + H⁻", "eV": {"ωB97M-V": 2.06, "PBE0-D3(BJ)": 2.14, "r²SCAN-D4": 2.19, "B2GP-PLYP-D3(BJ)": 2.29, "CCSD(T)": 2.08}, "agreement": "They agree on its sign, and span 0.23 eV (11% of ωB97M-V's).", "of_which_eV": {"zero-point": -0.19, "spin–orbit": 0.01}, "dissociation_energy_of_WHCl3⁻_into_these_in_ωB97M-V_eV": 4.0}, {"ion pair": "e⁻ + WHCl3 → WCl3⁺ + H⁻ + e⁻", "eV": {"ωB97M-V": 10.37, "PBE0-D3(BJ)": 10.37, "r²SCAN-D4": 10.26, "B2GP-PLYP-D3(BJ)": 10.43, "CCSD(T)": 10.33}, "agreement": "They agree on its sign, and span 0.17 eV (2% of ωB97M-V's).", "of_which_eV": {"zero-point": -0.18, "spin–orbit": -0.09}}]}, {"parts": [{"species": "WHCl2", "name": "dichlorohydridotungsten", "spins": {"WHCl2": "quartet", "WHCl2⁺": "triplet", "WHCl2⁻": "quintet"}, "in_ωB97M-V_eV": {"adiabatic ionisation energy": 8.17, "adiabatic electron affinity": 1.79}}, {"species": "Cl", "name": "chlorine atom", "spins": {"Cl": "doublet", "Cl⁺": "triplet", "Cl⁻": "singlet"}, "in_ωB97M-V_eV": {"adiabatic ionisation energy": 12.99, "adiabatic electron affinity": 3.59}}], "thresholds": [{"bond dissociation energy at 0 K": "WHCl3 → WHCl2 + Cl", "eV": {"ωB97M-V": 4.28, "PBE0-D3(BJ)": 4.28, "r²SCAN-D4": 4.44, "B2GP-PLYP-D3(BJ)": 4.36, "CCSD(T)": 4.23}, "agreement": "They agree on its sign, and span 0.21 eV (5% of ωB97M-V's).", "of_which_eV": {"zero-point": -0.06, "spin–orbit": -0.03}}, {"dissociative ionisation": "e⁻ + WHCl3 → WHCl2⁺ + Cl + 2 e⁻", "eV": {"ωB97M-V": 12.44, "PBE0-D3(BJ)": 12.41, "r²SCAN-D4": 12.44, "B2GP-PLYP-D3(BJ)": 12.39, "CCSD(T)": 12.33}, "agreement": "They agree on its sign, and span 0.11 eV (1% of ωB97M-V's).", "of_which_eV": {"zero-point": -0.04, "spin–orbit": -0.05}, "dissociation_energy_of_WHCl3⁺_into_these_in_ωB97M-V_eV": 4.12}, {"dissociative ionisation": "e⁻ + WHCl3 → WHCl2 + Cl⁺ + 2 e⁻", "eV": {"ωB97M-V": 17.26, "PBE0-D3(BJ)": 17.25, "r²SCAN-D4": 17.46, "B2GP-PLYP-D3(BJ)": 17.25, "CCSD(T)": 17.13}, "agreement": "They agree on its sign, and span 0.33 eV (2% of ωB97M-V's).", "of_which_eV": {"zero-point": -0.06, "spin–orbit": 0.0}, "dissociation_energy_of_WHCl3⁺_into_these_in_ωB97M-V_eV": 8.94}, {"dissociative attachment": "e⁻ + WHCl3 → WHCl2⁻ + Cl", "eV": {"ωB97M-V": 2.49, "PBE0-D3(BJ)": 2.51, "r²SCAN-D4": 2.69, "B2GP-PLYP-D3(BJ)": 2.65, "CCSD(T)": 2.41}, "agreement": "They agree on its sign, and span 0.28 eV (11% of ωB97M-V's).", "of_which_eV": {"zero-point": -0.09, "spin–orbit": 0.0}, "dissociation_energy_of_WHCl3⁻_into_these_in_ωB97M-V_eV": 4.43}, {"dissociative attachment": "e⁻ + WHCl3 → WHCl2 + Cl⁻", "eV": {"ωB97M-V": 0.69, "PBE0-D3(BJ)": 0.76, "r²SCAN-D4": 0.87, "B2GP-PLYP-D3(BJ)": 0.85, "CCSD(T)": 0.7}, "agreement": "They agree on its sign, and span 0.18 eV (26% of ωB97M-V's).", "of_which_eV": {"zero-point": -0.06, "spin–orbit": 0.01}, "dissociation_energy_of_WHCl3⁻_into_these_in_ωB97M-V_eV": 2.63}, {"ion pair": "e⁻ + WHCl3 → WHCl2⁺ + Cl⁻ + e⁻", "eV": {"ωB97M-V": 8.86, "PBE0-D3(BJ)": 8.89, "r²SCAN-D4": 8.87, "B2GP-PLYP-D3(BJ)": 8.88, "CCSD(T)": 8.81}, "agreement": "They agree on its sign, and span 0.08 eV (1% of ωB97M-V's).", "of_which_eV": {"zero-point": -0.04, "spin–orbit": -0.01}}]}], "notes": ["In ωB97M-V the lowest dissociative ionisation here is e⁻ + WHCl3 → WCl3⁺ + H + 2 e⁻, at 11.13 eV. It's the lowest in the other methods too.", "In ωB97M-V the lowest dissociative attachment here is e⁻ + WHCl3 → WHCl2 + Cl⁻, at 0.69 eV. It's the lowest in the other methods too."]}, "structures": [{"species": "WHCl3", "spin": "triplet", "⟨S²⟩_in_ωB97M-V": 2.01, "spins_relaxed": ["singlet", "triplet"], "electronic_energies_of_other_low_spins_over_this_one_eV": {"singlet": {"ωB97M-V": 0.35, "PBE0-D3(BJ)": 0.36, "r²SCAN-D4": 0.36, "B2GP-PLYP-D3(BJ)": 0.35, "note": "This is a mixture of spins (⟨S²⟩ is 1.00 in ωB97M-V), so the pure singlet's gap may differ much. It's probably about twice as large."}}, "in_ωB97X-D3(BJ)": {"parts": [{"part": "W", "count": 1, "Hirshfeld_charge_e": 0.43, "Hirshfeld_spin": 1.62}, {"part": "H", "count": 1, "distances_Å": {"W–H": 1.669}, "Hirshfeld_charge_e": -0.08, "Hirshfeld_spin": 0.03}, {"part": "Cl", "count": 3, "distances_Å": {"W–Cl": 2.242}, "Hirshfeld_charge_e": -0.12, "Hirshfeld_spin": 0.12}], "angles_degrees": {"Cl–W–Cl": [117], "Cl–W–H": [100]}, "zero_point_energy_eV": 0.282, "harmonic_wavenumbers_cm⁻¹": "88 95 96 414 416 417 450 450 2118", "atoms_Å": "W 0.000 0.000 0.000; H 0.899 -1.069 -0.913; Cl 1.188 1.874 -0.318; Cl 0.157 -0.978 2.011; Cl -1.972 -0.148 -1.055"}}, {"species": "WHCl3⁺", "spin": "doublet", "⟨S²⟩_in_ωB97M-V": 0.75, "spins_relaxed": ["doublet", "quartet"], "starts_relaxed": {"by the learned potential": 26, "by DFT": 10}, "in_ωB97X-D3(BJ)": {"parts": [{"part": "W", "count": 1, "Hirshfeld_charge_e": 0.69, "Hirshfeld_spin": 0.78}, {"part": "H", "count": 1, "distances_Å": {"W–H": 1.664}, "Hirshfeld_charge_e": 0.0, "Hirshfeld_spin": 0.01}, {"part": "Cl", "count": 1, "distances_Å": {"W–Cl": 2.179}, "Hirshfeld_charge_e": 0.07, "Hirshfeld_spin": 0.14}, {"part": "Cl", "count": 2, "distances_Å": {"W–Cl": 2.162}, "Hirshfeld_charge_e": 0.12, "Hirshfeld_spin": 0.03}], "angles_degrees": {"Cl–W–Cl": [112, 128], "Cl–W–H": [99, 101]}, "zero_point_energy_eV": 0.306, "harmonic_wavenumbers_cm⁻¹": "65 89 112 397 468 478 492 656 2177", "atoms_Å": "W 0.000 0.000 0.000; H 0.935 -1.022 -0.922; Cl 1.077 1.882 -0.213; Cl 0.327 -0.909 1.934; Cl -1.806 -0.046 -1.188"}}, {"species": "WHCl3⁻", "spin": "quartet", "⟨S²⟩_in_ωB97M-V": 3.76, "spins_relaxed": ["doublet", "quartet"], "electronic_energies_of_other_low_spins_over_this_one_eV": {"doublet": {"ωB97M-V": 0.4, "PBE0-D3(BJ)": 0.44, "r²SCAN-D4": 0.38, "B2GP-PLYP-D3(BJ)": 0.4, "note": "This is a mixture of spins (⟨S²⟩ is 1.26 in ωB97M-V), so the pure doublet's gap may differ much."}}, "starts_relaxed": {"by the learned potential": 44, "by DFT": 20}, "in_ωB97X-D3(BJ)": {"parts": [{"part": "W", "count": 1, "Hirshfeld_charge_e": 0.17, "Hirshfeld_spin": 2.53}, {"part": "H", "count": 1, "distances_Å": {"W–H": 1.705}, "Hirshfeld_charge_e": -0.14, "Hirshfeld_spin": 0.04}, {"part": "Cl", "count": 3, "distances_Å": {"W–Cl": 2.364}, "Hirshfeld_charge_e": -0.35, "Hirshfeld_spin": 0.15}], "angles_degrees": {"Cl–W–Cl": [91, 129], "Cl–W–H": [91, 107]}, "zero_point_energy_eV": 0.243, "harmonic_wavenumbers_cm⁻¹": "36 88 124 273 321 321 336 457 1966", "atoms_Å": "W 0.000 0.000 0.000; H 0.836 -1.266 -0.778; Cl 0.939 2.024 -0.783; Cl 0.260 -1.064 2.087; Cl -1.967 0.388 -1.253"}}], "notes_on_the_results": {"doubts": ["The singlet of WCl3⁺ lies too close to its triplet to be sure of its spin."]}, "run_times": ["ωB97X-D3(BJ) relaxations of a neutral species, with its vibrations, and its single points in four functionals and with spin–orbit coupling, and its ions at that structure, its Hartree–Fock orbitals and its dipole in small fields, in PySCF, 5 runs (1 to 5 atoms): 6 to 1,191 s each on 4 vCPUs (AMD EPYC).", "CCSD(T) in a quadruple-zeta basis, in PySCF, 12 runs (4 to 5 atoms): 373 to 1,672 s each on 16 vCPUs (AMD EPYC, Intel Xeon).", "search over the ions' shapes, conformers and spins, with the learned potential OrbMol-v2, 3 runs (4 to 5 atoms): 22 to 28 s each on 4 vCPUs (AMD EPYC).", "ωB97X-D3(BJ) relaxations of a cation, with its vibrations, and its single points in four functionals and with spin–orbit coupling, in PySCF, 5 runs (1 to 5 atoms): 4 to 1,649 s each on 4 vCPUs (AMD EPYC, Intel Xeon).", "ωB97X-D3(BJ) relaxations of an anion, with its vibrations, and its single points in four functionals and with spin–orbit coupling, in PySCF, 5 runs (1 to 5 atoms): 4 to 2,433 s each on 4 vCPUs (AMD EPYC, Intel Xeon).", "CCSD(T) in a quadruple-zeta basis, in PySCF, 6 runs (1 atoms): 4 to 10 s each on 4 vCPUs (AMD EPYC).", "search over shapes, conformers and spins, with the learned potential OrbMol-v2 (4 atoms): 15 s on 4 vCPUs (Intel Xeon).", "CCSD(T) in a quadruple-zeta basis, in PySCF, 6 runs (4 atoms): 306 to 510 s each on 8 vCPUs (AMD EPYC, Intel Xeon)."]}